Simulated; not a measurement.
{"material": "amorphous SiO₂/largely crystalline HfO₂ with an oxide layer of 75% Dy and 25% Gd", "family": "dipole layers between amorphous silica and largely crystalline hafnia", "design": {"dopant": "Gd", "codopant": "Dy", "share": 75}, "added_cations_1e14_per_cm2": {"Dy": 5.44, "Gd": 1.81}, "method": "Learned potentials made this structure. NEP89 quenched the two films, and PET-MAD relaxed them, and then, with every mass set to 25 u, melted the middle of the stack at 5000 K, held it at 3200 K for 4.5 ps, cooled it to 1400 K in 9 ps and then to 100 K, and relaxed it. r²SCAN in VASP at 420 eV (PAW, Γ point, dipole correction) then relaxed it for up to 12 steps, towards 0.12 eV/Å. Atoms tagged 0 stayed where the potentials put them, and those tagged 2 moved as one body. A threshold shift is the vacuum step of a blank, which is the same stack with a layer of HfO₂, less this stack's. The learned potential is poor for open 4f shells, so it melted Y in place of Dy, and only the DFT relaxation tells the two apart. There Dy is trivalent, with its 4f electrons held in the core, so their levels are left out of the gap. The learned potential is poor for open 4f shells, so it melted Y in place of Gd, and only the DFT relaxation tells the two apart. There Gd is trivalent, with its 4f electrons held in the core, so their levels are left out of the gap. Our DFT code has no PAW file of Eu, Gd or Yb with 4f in the core, so VASP calculated these cells. The undoped ones are our DFT code's.", "check_against_measurements": "This method missed its check: for six elements, differences between mean shifts were 0.32 V off, where 0.25 was allowed and predicting no change gives 0.44. That supports a large change's direction, and not its size. The other quantities are unchecked. Measured with Dy alone, in other stacks: about −0.25 V from a 1 nm cap, of which an unknown share reached the interface (Van Elshocht et al., Journal of Vacuum Science and Technology B 27, 209, 2009). Measured with Gd alone, in other stacks: about −0.35 V from a cap of unknown dose, though +0.11 V without the gate's silicon overlayer (Caraveo-Frescas et al., Applied Physics Letters, 2012).", "limits": "There is no silicon channel, gate metal or fixed charge, and the layer was put at the interface by hand. The potentials have no explicit long-range electrostatics. PET-MAD's energies favour large dipoles more than r²SCAN's do, so it probably exaggerates differences between layers. The slab's free faces can set its gap. The melt's height is fixed by an assumed volume for each oxide, which the added thickness mostly repeats.", "note": "This is one small glass. Its step scatters from glass to glass by 0.6 to 1.2 V, depending on the layer, so only the mean of many is a prediction. A state's shares are of its weight inside VASP's PAW spheres, and another division would give other shares.", "caution": "Some of these results are doubtful; see the notes after them.", "zero_of_the_shifts": "The blank only adds HfO₂ to HfO₂, which should shift nothing, yet its vacuum step lies 0.26 ± 0.05 V from that of the stack with no layer, for an unknown cause. So the zero of these shifts is unsure by about that much, and those from the blank were mostly more negative than the measured ones.", "threshold_shift_of_all_cells_V": {"mean": -0.451, "standard_error": 0.075, "cells": 128, "mean_from_the_stack_with_no_layer": -0.186}, "r2SCAN": {"vacuum_step_hafnia_less_silica_eV": -1.721, "slab_gap_eV": 3.959, "highest_filled_state_shares": {"O": 0.96, "Si": 0.01, "Hf": 0.0, "Gd": 0.0, "Dy": 0.03}, "lowest_empty_state_shares": {"O": 0.14, "Si": 0.0, "Hf": 0.86, "Gd": 0.0, "Dy": 0.0}, "threshold_shift_V": 0.714, "largest_force_left_eV_per_angstrom": 0.083, "dopants": {"Dy": {"effective_coordination_number": 5.67, "oxygen_bond_angstrom": 2.277, "share_of_its_oxygens_on_Si": 0.44, "share_of_its_oxygens_on_Hf": 0.63}, "Gd": {"effective_coordination_number": 6.02, "oxygen_bond_angstrom": 2.32, "share_of_its_oxygens_on_Si": 0.25, "share_of_its_oxygens_on_Hf": 0.92}}, "Si_O_Si_bridges": 39, "oxygens_on_one_Si": 18, "O_O_bonds": 0}, "structure_from_the_learned_potentials": {"cell_angstrom": [10.5, 10.5, 29.0], "elements": "O Si O Si O O O O O O Si O Si O O O O Si O Si O O O Si O O Si O O O O Si Si Si O O Si O Si O O O O O O O Si Si Si O Si O Si Si O Si O O O O Si O Si Si O O O O O O Si O O Hf O O Hf Hf Hf Hf O Hf O O Hf O Hf Hf Hf Hf O Hf O O O Hf O O Hf Hf O O O O O O O O O O O Hf Hf O O O O O Hf O Hf Hf O Hf Hf O O O Hf O O O O O O O Hf O O O O O O O Gd O Dy O O O O Dy O Dy Dy Dy O O O O O Dy O Gd", "tags": "01110011101001001010010001100110000011100011000111010000011110111111101121121222211212222111122112211222212212121121222121121112222112111112121111111111111111111111", "positions_angstrom": [[3.092, 1.121, 7.501], [8.738, 9.548, 10.085], [5.154, 6.29, 9.819], [5.319, 9.815, 12.309], [2.183, 6.984, 5.71], [3.866, 6.94, 7.751], [1.719, 2.177, 9.549], [9.791, 8.621, 9.127], [3.337, 8.03, 10.579], [9.058, 6.115, 8.419], [2.84, 9.558, 10.722], [5.565, 9.463, 7.343], [1.804, 0.98, 8.467], [0.198, 6.405, 10.479], [3.583, 2.873, 5.687], [0.832, 9.074, 6.349], [6.666, 0.194, 12.392], [8.568, 6.41, 6.909], [2.154, 10.156, 9.388], [7.041, 9.083, 7.905], [3.903, 4.361, 7.984], [1.659, 6.411, 12.445], [1.005, 6.893, 8.022], [4.42, 4.039, 6.47], [9.868, 6.897, 6.02], [7.747, 1.154, 15.596], [7.156, 3.305, 12.301], [9.535, 0.22, 5.341], [8.294, 2.97, 7.97], [0.558, 1.575, 11.917], [4.11, 10.379, 11.319], [8.001, 0.454, 5.873], [0.483, 0.132, 6.075], [3.167, 1.306, 5.896], [6.786, 10.088, 5.135], [8.024, 4.979, 6.286], [1.57, 5.615, 11.077], [4.849, 10.091, 13.87], [4.689, 7.231, 16.329], [7.524, 7.674, 7.151], [7.779, 2.079, 5.695], [0.487, 0.898, 7.522], [7.251, 9.076, 9.499], [4.747, 6.075, 17.573], [7.997, 10.326, 7.402], [5.934, 3.531, 6.677], [3.774, 6.914, 6.106], [8.5, 2.345, 9.56], [0.738, 2.689, 10.726], [8.77, 0.715, 9.801], [7.532, 3.424, 6.618], [5.575, 8.266, 11.85], [3.947, 5.738, 8.857], [5.308, 9.598, 5.746], [4.627, 8.132, 5.395], [0.841, 7.464, 6.498], [4.285, 0.281, 5.329], [7.435, 2.874, 10.725], [10.417, 9.998, 13.686], [2.167, 0.886, 13.767], [1.039, 0.282, 12.815], [4.343, 5.45, 5.642], [10.24, 7.048, 9.054], [4.633, 7.156, 11.121], [10.267, 4.351, 14.446], [9.955, 5.228, 16.893], [1.316, 4.015, 11.473], [2.67, 5.55, 9.881], [9.866, 3.086, 10.017], [1.712, 0.873, 5.264], [0.273, 5.538, 15.476], [5.655, 2.823, 12.916], [3.828, 3.116, 21.858], [6.66, 8.562, 18.425], [1.62, 9.545, 11.866], [9.029, 8.363, 23.812], [6.322, 1.261, 14.094], [10.326, 3.112, 23.441], [2.414, 8.364, 22.34], [5.078, 3.112, 23.442], [6.549, 10.112, 22.05], [5.164, 5.023, 13.589], [8.028, 2.549, 13.476], [9.078, 6.611, 21.855], [9.268, 10.011, 19.668], [9.028, 1.365, 23.812], [10.325, 6.611, 23.44], [10.327, 10.111, 23.441], [7.662, 1.362, 22.337], [1.167, 4.758, 18.152], [1.074, 10.07, 16.435], [3.849, 3.254, 19.781], [7.788, 4.777, 20.164], [9.078, 10.111, 21.855], [3.78, 8.365, 23.816], [6.493, 4.779, 18.26], [7.011, 4.882, 12.653], [3.779, 4.869, 23.817], [2.413, 4.865, 22.341], [3.752, 6.529, 19.616], [5.042, 8.108, 19.52], [0.97, 4.862, 23.863], [3.779, 1.365, 23.815], [9.029, 4.864, 23.813], [1.3, 6.614, 22.052], [1.72, 4.889, 16.028], [9.079, 3.112, 21.854], [6.222, 8.361, 23.861], [7.868, 8.43, 20.228], [6.551, 3.112, 22.052], [8.014, 3.238, 18.032], [5.077, 10.111, 23.442], [1.343, 1.417, 17.591], [5.775, 10.427, 18.921], [6.221, 1.362, 23.863], [7.51, 6.608, 18.316], [1.3, 3.112, 22.053], [1.3, 10.114, 22.052], [7.664, 4.862, 22.337], [0.466, 0.134, 18.98], [2.412, 1.363, 22.341], [8.994, 6.612, 19.724], [10.158, 8.098, 19.104], [7.662, 8.363, 22.337], [3.965, 10.055, 19.719], [10.282, 5.095, 19.637], [5.319, 2.905, 18.409], [3.828, 10.113, 21.857], [5.076, 6.611, 23.441], [6.549, 6.612, 22.05], [3.829, 6.615, 21.857], [0.067, 7.012, 14.862], [8.296, 1.348, 20.091], [0.971, 8.362, 23.865], [5.912, 8.3, 16.628], [3.088, 1.387, 20.236], [9.144, 3.221, 19.709], [2.555, 4.808, 20.231], [2.638, 8.456, 20.13], [0.971, 1.361, 23.865], [10.333, 1.897, 16.151], [6.221, 4.861, 23.863], [2.145, 6.494, 18.355], [3.028, 10.452, 18.003], [4.189, 3.4, 16.383], [4.298, 6.014, 12.192], [9.596, 10.404, 15.697], [5.007, 6.414, 14.974], [3.349, 8.161, 16.357], [5.161, 1.386, 15.855], [8.232, 9.948, 17.878], [1.672, 3.072, 14.313], [5.096, 4.978, 19.81], [6.726, 1.361, 17.608], [1.575, 8.614, 18.026], [0.054, 7.83, 12.739], [9.108, 9.002, 11.53], [3.684, 3.882, 14.304], [2.548, 1.948, 16.023], [2.681, 3.314, 18.116], [0.289, 2.834, 18.665], [3.368, 10.382, 15.553], [6.428, 4.128, 16.239], [8.645, 3.374, 15.659]]}, "structure_after_r2SCAN": {"cell_angstrom": [10.5, 10.5, 29.0], "elements": "O Si O Si O O O O O O Si O Si O O O O Si O Si O O O Si O O Si O O O O Si Si Si O O Si O Si O O O O O O O Si Si Si O Si O Si Si O Si O O O O Si O Si Si O O O O O O Si O O Hf O O Hf Hf Hf Hf O Hf O O Hf O Hf Hf Hf Hf O Hf O O O Hf O O Hf Hf O O O O O O O O O O O Hf Hf O O O O O Hf O Hf Hf O Hf Hf O O O Hf O O O O O O O Hf O O O O O O O Gd O Dy O O O O Dy O Dy Dy Dy O O O O O Dy O Gd", "tags": "01110011101001001010010001100110000011100011000111010000011110111111101121121222211212222111122112211222212212121121222121121112222112111112121111111111111111111111", "positions_angstrom": [[3.092, 1.121, 7.501], [8.757, 9.584, 10.067], [5.21, 6.3, 9.737], [5.43, 9.933, 12.07], [2.183, 6.984, 5.71], [3.866, 6.94, 7.751], [1.767, 2.219, 9.499], [9.799, 8.63, 9.117], [3.399, 8.052, 10.485], [9.058, 6.115, 8.419], [2.909, 9.576, 10.618], [5.565, 9.463, 7.343], [1.804, 0.98, 8.467], [0.228, 6.436, 10.477], [3.583, 2.873, 5.687], [0.832, 9.074, 6.349], [6.753, 0.35, 12.087], [8.568, 6.41, 6.909], [2.117, 10.137, 9.336], [7.041, 9.083, 7.905], [3.903, 4.361, 7.984], [1.721, 6.416, 12.44], [1.005, 6.893, 8.022], [4.42, 4.039, 6.47], [9.868, 6.897, 6.02], [7.861, 1.306, 15.288], [7.261, 3.473, 12.096], [9.535, 0.22, 5.341], [8.294, 2.97, 7.97], [0.505, 1.569, 11.738], [4.193, 10.444, 11.091], [8.001, 0.454, 5.873], [0.483, 0.132, 6.075], [3.167, 1.306, 5.896], [6.786, 10.088, 5.135], [8.024, 4.979, 6.286], [1.595, 5.643, 11.066], [4.988, 10.256, 13.628], [4.853, 7.568, 15.992], [7.524, 7.674, 7.151], [7.779, 2.079, 5.695], [0.487, 0.898, 7.522], [7.267, 9.1, 9.495], [4.933, 6.415, 17.234], [7.997, 10.326, 7.402], [5.934, 3.531, 6.677], [3.774, 6.914, 6.106], [8.537, 2.362, 9.5], [0.751, 2.732, 10.637], [8.815, 0.745, 9.765], [7.532, 3.424, 6.618], [5.672, 8.363, 11.693], [3.947, 5.738, 8.857], [5.308, 9.598, 5.746], [4.627, 8.132, 5.395], [0.841, 7.464, 6.498], [4.285, 0.281, 5.329], [7.433, 2.967, 10.555], [10.536, 10.109, 13.55], [2.291, 1.112, 13.476], [1.131, 0.387, 12.665], [4.343, 5.45, 5.642], [10.238, 7.058, 9.048], [4.73, 7.224, 11.014], [10.397, 4.663, 14.223], [10.135, 5.53, 16.732], [1.338, 4.023, 11.46], [2.688, 5.55, 9.881], [9.892, 3.152, 9.934], [1.712, 0.873, 5.264], [0.423, 5.801, 15.3], [5.79, 3.004, 12.771], [4.057, 3.389, 21.439], [6.823, 8.822, 18.075], [1.741, 9.59, 11.807], [9.257, 8.636, 23.394], [6.454, 1.387, 13.816], [10.554, 3.384, 23.022], [2.643, 8.637, 21.921], [5.306, 3.385, 23.023], [6.778, 10.385, 21.632], [5.391, 5.216, 13.469], [8.186, 2.694, 13.2], [9.306, 6.884, 21.436], [9.446, 10.261, 19.294], [9.257, 1.638, 23.394], [10.554, 6.884, 23.022], [10.555, 10.384, 23.023], [7.891, 1.635, 21.918], [1.369, 5.008, 17.912], [1.234, 10.344, 16.111], [4.057, 3.513, 19.398], [7.96, 5.066, 19.752], [9.306, 10.384, 21.436], [4.008, 8.638, 23.397], [6.641, 5.082, 17.854], [7.173, 5.052, 12.437], [4.008, 5.142, 23.398], [2.642, 5.138, 21.922], [3.95, 6.811, 19.219], [5.218, 8.389, 19.163], [1.198, 5.135, 23.444], [4.008, 1.638, 23.396], [9.258, 5.137, 23.394], [1.529, 6.887, 21.633], [1.863, 5.095, 15.782], [9.308, 3.385, 21.435], [6.451, 8.634, 23.442], [8.066, 8.671, 19.835], [6.779, 3.384, 21.633], [8.141, 3.533, 17.626], [5.305, 10.384, 23.023], [1.464, 1.68, 17.241], [5.953, 10.684, 18.586], [6.45, 1.635, 23.444], [7.674, 6.887, 17.914], [1.528, 3.385, 21.634], [1.529, 10.387, 21.634], [7.892, 5.135, 21.918], [0.633, 0.388, 18.636], [2.641, 1.636, 21.922], [9.187, 6.861, 19.293], [10.32, 8.362, 18.685], [7.891, 8.636, 21.919], [4.137, 10.321, 19.326], [10.463, 5.335, 19.362], [5.518, 3.182, 18.05], [4.057, 10.386, 21.438], [5.305, 6.884, 23.022], [6.778, 6.885, 21.631], [4.057, 6.888, 21.438], [0.204, 7.305, 14.768], [8.469, 1.617, 19.676], [1.2, 8.635, 23.446], [6.056, 8.659, 16.288], [3.288, 1.656, 19.858], [9.285, 3.503, 19.299], [2.758, 5.07, 19.836], [2.826, 8.729, 19.739], [1.2, 1.634, 23.446], [10.399, 2.094, 15.896], [6.45, 5.134, 23.444], [2.33, 6.756, 18.01], [3.197, 10.746, 17.639], [4.287, 3.614, 16.07], [4.408, 6.106, 12.097], [9.696, 10.57, 15.493], [5.193, 6.763, 14.654], [3.488, 8.45, 16.037], [5.292, 1.616, 15.552], [8.389, 10.183, 17.536], [1.813, 3.383, 13.961], [5.277, 5.254, 19.404], [6.889, 1.605, 17.285], [1.746, 8.868, 17.655], [0.157, 7.948, 12.647], [9.124, 9.039, 11.512], [3.8, 4.155, 14.013], [2.624, 2.214, 15.676], [2.833, 3.524, 17.813], [0.438, 3.097, 18.323], [3.485, 10.65, 15.244], [6.518, 4.465, 15.79], [8.764, 3.585, 15.291]]}, "notes_on_the_results": {"known_limit": "Where our DFT code holds a lanthanide's 4f shell in the core, it uses pslibrary's PAW files with an added f projector. That projector was set by agreement with VASP, so a repeat in VASP isn't wholly independent. "}, "run_times": ["melt and quench of 2 cells with the learned potential PET-MAD, 64 runs (164 atoms): 3,601 to 6,739 s each on 4 vCPUs (AMD EPYC).", "r²SCAN relaxation in VASP, 128 runs (164 atoms): 1,107 to 6,938 s each on 16 vCPUs (AMD EPYC, Intel Xeon).", "HSE06 single point in VASP, 4 runs (164 atoms): 1,391 to 2,169 s each on 16 vCPUs (AMD EPYC, Intel Xeon)."]}